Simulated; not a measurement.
{"material": "MoAl₅ on AlN(000-1)", "family": "contacts to nitride semiconductors", "design": {"semiconductor": "AlN", "face": "(000-1)", "contact": "MoAl5"}, "name": "MoAl₅ on AlN(000-1)", "semiconductor": "AlN", "semiconductor_face": "(000-1)", "contact": "MoAl5", "contact_structure": "relaxed from COD 1522874", "contact_space_group": "P6_322", "spin": "none, so any magnetic order is left out", "terminating_element": null, "segregated_element": null, "method": "Periodic cells of alternating semiconductor and contact, each with two interfaces and its own orientation of the contact, which takes the strain. The learned potential PET-MAD chose each cell's endings and arrangement. Our DFT code then relaxed all but the semiconductor's middle in r²SCAN (PAW, 480 eV). A barrier joins r²SCAN's Fermi level to the bulk's HSE06 band edges through the electrostatic potential in that middle, with spin–orbit coupling in the valence edge. It is the named face's, and the interface energy is the mean of that face's and the opposite one's. The interface energy is against the bulk semiconductor and the strained contact, whose strain energy is the learned potential's, at the chemical potentials given, which are in the middle of any range that is left free, and against the pure element for any added atoms. That with no reservoir has each cell at the potentials that favour it least, of those that the two crystals allow. A relaxation has settled once its forces are under 0.12 eV/Å and the next step promises under 0.03 eV, or once they are under 0.35 eV/Å and two steps have gained under 0.03 eV.", "check_against_measurements": {"summary": "This method failed its comparison with measurements on such contacts. Against published electron barriers of 13 contacts on GaN and AlN, it was 1.16 eV off (root mean square), though studies of n-type and p-type layers differ by more than that among themselves. Within one study, the difference between two contacts was 1.00 eV off, which is worse than the 0.42 eV of predicting none. AlGaN₂, BN, most compounds and interface energies are unchecked. That comparison came before the search was made to favour stoichiometric faces, and a rerun of most of its cases was still worse than predicting none. The calculated gaps of GaN and AlN are 3.15 and 5.61 eV, against a measured 3.43 (Liu et al., MRS Proceedings) and 6.02 (Physical Review B 82, 075208, 2010). So these values are this method's, and aren't known to be a real contact's.", "properties": {}}, "notes": ["on this polar face the barrier is rough, as the potential's slope in the semiconductor's middle is followed in a straight line to the face", "every interface is clean and at 0 K; the search lets the outer 3 to 4 Å of each crystal mix, which for a reactive metal can take up most or all of the contact, as that may be only 11 Å thick", "the search is short and can miss the lowest arrangement, and the barriers have no image lowering or band bending", "the k-mesh is shifted to leave out the zone's centre, so states at a band's very edge aren't sampled; a negative barrier means that the Fermi level lies in the band, and its size is rough", "VASP supplied the band edges' small steps from the k-mesh to the true extrema, and the spin–orbit shift", "in choosing the cells, any more or less N than a stoichiometric face has was priced at whichever end of the semiconductor's range of chemical potentials favours it least", "the search could add or remove outer atoms, so the element that meets the contact needn't be the one that usually ends this face"], "electron_barrier_eV": 2.14, "hole_barrier_eV": 3.46, "hse06_band_gap_eV": 5.61, "interface_energy_J_per_m2": 1.82, "interface_energy_with_no_reservoir_J_per_m2": 1.97, "values_are": "means over the cells", "cells_without_a_result": 0, "barrier_standard_error_eV": 0.19, "barrier_standard_error_is": "from the 0.27 eV by which such a contact's cells usually scatter", "chemical_potentials_against_the_elements_eV": {"Al": -0.16, "N": -3.1, "Mo": -0.8}, "cells": [{"contact_face": "(0001)", "contact_strains_percent": [-2.6, -2.6], "area_angstrom2": 58.5, "formula": "Al130Mo12N63", "electron_barrier_eV": 2.15, "hole_barrier_eV": 3.46, "interface_energy_J_per_m2": 1.82, "rough_electron_barrier_at_the_opposite_face_eV": 2.4, "k_mesh": [4, 4, 1], "largest_force_eV_per_angstrom": 0.077, "relaxation_settled": true, "thickest_mixed_layer_angstrom": 0.0, "contact_atoms": 79, "contact_atoms_over_3.6_angstrom_from_the_semiconductors": 63, "structure_from_the_learned_potential": {"lattice_angstrom": [[6.212, 5.38, 0.0], [-7.765, 2.69, 0.0], [0.031, -0.394, 42.838]], "species": ["Mo", "Mo", "Mo", "Al", "Al", "Al", "Al", "Al", "Al", "Al", "Al", "Al", "Al", "Al", "Al", "Al", "Al", "Al", "Al", "Al", "Al", "Al", "Al", "Al", "Al", "N", "N", "N", "N", "N", "N", "N", "Al", "Al", "Al", "Al", "Al", "Al", "Al", "N", "N", "N", "N", "N", "N", "N", "Al", "Al", "Al", "Al", "Al", "Al", "Al", "N", "N", "N", "N", "N", "N", "N", "Al", "Al", "Al", "Al", "Al", "Al", "Al", "N", "N", "N", "N", "N", "N", "N", "Al", "Al", "Al", "Al", "Al", "Al", "Al", "N", "N", "N", "N", "N", "N", "N", "Al", "Al", "Al", "Al", "Al", "Al", "Al", "N", "N", "N", "N", "N", "N", "N", "Al", "Al", "Al", "Al", "Al", "Al", "Al", "N", "N", "N", "N", "N", "N", "N", "Al", "Al", "Al", "Al", "Al", "Al", "Al", "N", "N", "N", "N", "N", "N", "N", "Al", "Al", "Al", "Al", "Al", "Al", "Al", "N", "N", "N", "N", "N", "N", "N", "Al", "Al", "Al", "Al", "Al", "Al", "Al", "Al", "Mo", "Al", "Al", "Al", "Al", "Mo", "Mo", "Al", "Al", "Al", "Al", "Al", "Al", "Al", "Al", "Al", "Al", "Al", "Al", "Al", "Al", "Al", "Al", "Mo", "Mo", "Mo", "Al", "Al", "Al", "Al", "Al", "Al", "Al", "Al", "Al", "Al", "Al", "Al", "Al", "Al", "Al", "Mo", "Mo", "Mo", "Al", "Al", "Al", "Al", "Al", "Al", "Al", "Al", "Al"], "cartesian_positions_angstrom": [[1.08, 3.585, -15.174], [-3.548, 2.674, -15.164], [-2.019, 7.132, -15.161], [-1.496, 4.464, -15.139], [3.166, 5.362, -15.102], [-6.155, 3.568, -15.081], [-4.11, 5.369, -15.075], [-0.967, 1.754, -15.075], [0.596, 6.284, -15.074], [-1.998, 2.95, -12.913], [0.076, 4.784, -12.918], [-2.552, 5.662, -12.911], [0.629, 2.116, -12.857], [-4.591, 3.806, -12.85], [2.565, 3.841, -12.828], [-0.515, 7.481, -12.84], [4.79, 5.607, -12.824], [2.151, 6.645, -12.824], [1.537, 2.703, -10.271], [-1.547, 8.045, -10.27], [3.109, 5.38, -10.246], [-4.639, 2.696, -10.268], [-3.1, 5.371, -10.227], [-0.006, 5.38, -10.23], [-1.552, 2.695, -10.226], [-6.21, 3.587, -9.686], [-1.547, 0.893, -9.687], [3.109, 3.586, -9.687], [1.554, 6.276, -9.683], [-0.004, 3.589, -9.639], [-3.101, 3.589, -9.633], [-1.551, 6.268, -9.634], [-6.211, 3.587, -7.755], [3.105, 3.585, -7.742], [-1.548, 0.895, -7.742], [1.552, 6.279, -7.741], [0.001, 3.586, -7.726], [-3.107, 3.587, -7.722], [-1.552, 6.277, -7.724], [3.108, 5.38, -7.191], [1.558, 2.687, -7.182], [-4.663, 2.688, -7.18], [0.002, 0.004, -7.181], [-1.552, 2.684, -7.176], [0.005, 5.381, -7.174], [-3.109, 5.382, -7.174], [-4.66, 2.689, -5.262], [-3.106, 5.381, -5.257], [-1.552, 2.687, -5.258], [0.003, 5.38, -5.257], [0.003, 0.002, -5.262], [1.555, 2.688, -5.262], [3.107, 5.38, -5.264], [-6.211, 3.586, -4.689], [3.105, 3.588, -4.691], [-3.106, 3.586, -4.692], [-1.552, 6.277, -4.691], [-1.553, 0.894, -4.691], [0.001, 3.585, -4.692], [1.556, 6.276, -4.691], [-6.212, 3.586, -2.781], [3.106, 3.586, -2.781], [-3.106, 3.586, -2.781], [-1.553, 6.276, -2.781], [-1.553, 0.897, -2.781], [0.0, 3.586, -2.781], [1.553, 6.276, -2.781], [-4.659, 2.69, -2.193], [-3.106, 5.38, -2.193], [-1.553, 2.69, -2.193], [0.0, 5.38, -2.193], [0.0, 0.0, -2.193], [1.553, 2.69, -2.193], [3.106, 5.38, -2.193], [-4.659, 2.69, -0.294], [-3.106, 5.38, -0.294], [-1.553, 2.69, -0.294], [0.0, 5.38, -0.294], [0.0, 0.0, -0.294], [1.553, 2.69, -0.294], [3.106, 5.38, -0.294], [-6.212, 3.586, 0.294], [3.106, 3.586, 0.294], [-3.106, 3.586, 0.294], [-1.553, 6.276, 0.294], [-1.553, 0.897, 0.294], [0.0, 3.586, 0.294], [1.553, 6.276, 0.294], [-6.212, 3.586, 2.193], [3.106, 3.586, 2.193], [-3.106, 3.586, 2.193], [-1.553, 6.276, 2.193], [-1.553, 0.897, 2.193], [0.0, 3.586, 2.193], [1.553, 6.276, 2.193], [-4.659, 2.69, 2.781], [-3.106, 5.38, 2.781], [-1.553, 2.69, 2.781], [0.0, 5.38, 2.781], [0.0, 0.0, 2.781], [1.553, 2.69, 2.781], [3.106, 5.38, 2.781], [-4.659, 2.691, 4.669], [-3.104, 5.38, 4.671], [-1.553, 2.688, 4.672], [0.002, 5.381, 4.67], [0.001, 0.0, 4.666], [1.554, 2.689, 4.671], [3.109, 5.38, 4.673], [-6.215, 3.583, 5.285], [3.106, 3.584, 5.281], [-3.109, 3.586, 5.285], [-1.552, 6.28, 5.282], [-1.547, 0.892, 5.288], [-0.0, 3.587, 5.278], [1.554, 6.279, 5.283], [-0.004, 3.584, 7.156], [3.108, 3.585, 7.162], [-1.549, 6.285, 7.162], [1.553, 6.285, 7.164], [-3.112, 3.586, 7.167], [-6.218, 3.581, 7.167], [-1.544, 0.889, 7.171], [3.106, 5.382, 7.774], [-0.002, 5.38, 7.774], [-1.557, 2.684, 7.774], [1.551, 2.683, 7.777], [-3.093, 5.384, 7.782], [-4.671, 2.697, 7.808], [-7.755, 2.685, 7.841], [0.007, 5.374, 9.636], [3.108, 5.38, 9.64], [-1.563, 2.681, 9.64], [1.55, 2.694, 9.644], [-3.087, 5.383, 9.65], [-4.68, 2.699, 9.692], [-7.75, 2.687, 9.74], [3.119, 3.573, 10.226], [-0.013, 3.581, 10.242], [-3.117, 3.592, 10.256], [1.538, 6.274, 10.265], [-1.55, 0.895, 10.288], [-1.533, 6.259, 10.361], [-6.211, 3.616, 10.391], [3.114, 3.659, 12.111], [-0.101, 3.538, 12.135], [-3.043, 3.643, 12.134], [1.726, 6.144, 12.152], [-1.803, 0.879, 12.172], [-1.29, 5.882, 12.222], [1.529, 1.405, 12.26], [-3.56, 2.23, 14.204], [-4.064, 4.937, 14.244], [3.196, 5.035, 14.267], [1.2, 3.199, 14.306], [-1.5, 4.08, 14.313], [-2.052, 6.871, 14.374], [0.52, 5.831, 14.388], [-0.843, 1.437, 14.448], [-6.109, 3.078, 14.524], [-5.078, 1.946, 16.621], [4.204, 3.772, 16.55], [-0.408, 2.915, 16.579], [-0.98, 5.575, 16.566], [2.16, 1.98, 16.578], [-2.493, 1.102, 16.558], [0.069, 0.195, 16.646], [1.642, 4.678, 16.571], [-3.024, 3.761, 16.53], [-6.121, 3.177, 18.823], [3.197, 4.972, 18.795], [-1.472, 4.072, 18.786], [0.598, 5.856, 18.808], [-4.044, 4.968, 18.792], [-0.952, 1.399, 18.815], [-1.986, 6.76, 18.801], [1.129, 3.171, 18.794], [-3.533, 2.274, 18.787], [4.747, 5.27, 21.027], [0.088, 4.369, 21.026], [-4.568, 3.474, 21.028], [-0.434, 7.059, 21.034], [2.678, 3.474, 21.024], [-1.988, 2.579, 21.03], [2.155, 6.166, 21.025], [-2.503, 5.271, 21.029], [0.601, 1.688, 21.035], [-1.984, 6.764, 23.248], [1.124, 3.18, 23.247], [-3.534, 2.281, 23.248], [-6.124, 3.18, 23.258], [3.194, 4.972, 23.256], [-1.466, 4.077, 23.259], [0.606, 5.864, 23.247], [-4.056, 4.968, 23.246], [-0.949, 1.379, 23.251], [-5.09, 1.986, 25.48], [4.224, 3.774, 25.482], [-0.44, 2.87, 25.475], [-0.929, 5.566, 25.481], [2.161, 1.981, 25.48], [-2.492, 1.084, 25.483], [0.093, 0.191, 25.485], [1.643, 4.682, 25.482], [-3.021, 3.791, 25.481]]}, "structure_relaxed_in_r2scan": {"lattice_angstrom": [[6.212, 5.38, 0.0], [-7.765, 2.69, 0.0], [0.082, -0.362, 42.883]], "species": ["Mo", "Mo", "Mo", "Al", "Al", "Al", "Al", "Al", "Al", "Al", "Al", "Al", "Al", "Al", "Al", "Al", "Al", "Al", "Al", "Al", "Al", "Al", "Al", "Al", "Al", "N", "N", "N", "N", "N", "N", "N", "Al", "Al", "Al", "Al", "Al", "Al", "Al", "N", "N", "N", "N", "N", "N", "N", "Al", "Al", "Al", "Al", "Al", "Al", "Al", "N", "N", "N", "N", "N", "N", "N", "Al", "Al", "Al", "Al", "Al", "Al", "Al", "N", "N", "N", "N", "N", "N", "N", "Al", "Al", "Al", "Al", "Al", "Al", "Al", "N", "N", "N", "N", "N", "N", "N", "Al", "Al", "Al", "Al", "Al", "Al", "Al", "N", "N", "N", "N", "N", "N", "N", "Al", "Al", "Al", "Al", "Al", "Al", "Al", "N", "N", "N", "N", "N", "N", "N", "Al", "Al", "Al", "Al", "Al", "Al", "Al", "N", "N", "N", "N", "N", "N", "N", "Al", "Al", "Al", "Al", "Al", "Al", "Al", "N", "N", "N", "N", "N", "N", "N", "Al", "Al", "Al", "Al", "Al", "Al", "Al", "Al", "Mo", "Al", "Al", "Al", "Al", "Mo", "Mo", "Al", "Al", "Al", "Al", "Al", "Al", "Al", "Al", "Al", "Al", "Al", "Al", "Al", "Al", "Al", "Al", "Mo", "Mo", "Mo", "Al", "Al", "Al", "Al", "Al", "Al", "Al", "Al", "Al", "Al", "Al", "Al", "Al", "Al", "Al", "Mo", "Mo", "Mo", "Al", "Al", "Al", "Al", "Al", "Al", "Al", "Al", "Al"], "cartesian_positions_angstrom": [[1.083, 3.54, -15.193], [-3.536, 2.646, -15.169], [-1.99, 7.083, -15.174], [-1.485, 4.411, -15.174], [3.179, 5.31, -15.181], [-6.15, 3.524, -15.138], [-4.097, 5.334, -15.101], [-0.967, 1.726, -15.1], [0.604, 6.236, -15.095], [-2.042, 2.885, -12.885], [0.087, 4.728, -12.901], [-2.573, 5.651, -12.878], [0.558, 2.07, -12.855], [-4.611, 3.796, -12.874], [2.544, 3.788, -12.874], [-0.501, 7.412, -12.848], [4.765, 5.549, -12.859], [2.141, 6.614, -12.843], [1.534, 2.703, -10.309], [-1.539, 8.048, -10.307], [3.11, 5.39, -10.292], [-4.647, 2.704, -10.31], [-3.089, 5.391, -10.257], [-0.007, 5.383, -10.254], [-1.562, 2.702, -10.266], [-6.21, 3.594, -9.68], [-1.544, 0.895, -9.689], [3.105, 3.595, -9.691], [1.554, 6.282, -9.685], [-0.01, 3.591, -9.644], [-3.11, 3.603, -9.642], [-1.541, 6.276, -9.626], [-6.211, 3.591, -7.778], [3.104, 3.59, -7.771], [-1.547, 0.899, -7.771], [1.553, 6.283, -7.767], [-0.001, 3.589, -7.752], [-3.109, 3.593, -7.752], [-1.548, 6.281, -7.741], [3.108, 5.384, -7.185], [1.557, 2.692, -7.174], [-4.662, 2.692, -7.172], [0.002, 0.009, -7.17], [-1.555, 2.689, -7.169], [0.007, 5.383, -7.163], [-3.11, 5.388, -7.165], [-4.661, 2.692, -5.272], [-3.108, 5.384, -5.268], [-1.554, 2.69, -5.27], [0.004, 5.382, -5.266], [0.001, 0.006, -5.271], [1.555, 2.691, -5.273], [3.107, 5.382, -5.277], [-6.211, 3.589, -4.679], [3.105, 3.591, -4.68], [-3.106, 3.589, -4.681], [-1.552, 6.279, -4.681], [-1.554, 0.897, -4.68], [0.0, 3.586, -4.681], [1.556, 6.278, -4.68], [-6.212, 3.586, -2.781], [3.106, 3.586, -2.781], [-3.106, 3.586, -2.781], [-1.553, 6.276, -2.781], [-1.553, 0.897, -2.781], [0.0, 3.586, -2.781], [1.553, 6.276, -2.781], [-4.659, 2.69, -2.193], [-3.106, 5.38, -2.193], [-1.553, 2.69, -2.193], [0.0, 5.38, -2.193], [0.0, 0.0, -2.193], [1.553, 2.69, -2.193], [3.106, 5.38, -2.193], [-4.659, 2.69, -0.294], [-3.106, 5.38, -0.294], [-1.553, 2.69, -0.294], [0.0, 5.38, -0.294], [0.0, 0.0, -0.294], [1.553, 2.69, -0.294], [3.106, 5.38, -0.294], [-6.212, 3.586, 0.294], [3.106, 3.586, 0.294], [-3.106, 3.586, 0.294], [-1.553, 6.276, 0.294], [-1.553, 0.897, 0.294], [0.0, 3.586, 0.294], [1.553, 6.276, 0.294], [-6.212, 3.586, 2.193], [3.106, 3.586, 2.193], [-3.106, 3.586, 2.193], [-1.553, 6.276, 2.193], [-1.553, 0.897, 2.193], [0.0, 3.586, 2.193], [1.553, 6.276, 2.193], [-4.659, 2.69, 2.781], [-3.106, 5.38, 2.781], [-1.553, 2.69, 2.781], [0.0, 5.38, 2.781], [0.0, 0.0, 2.781], [1.553, 2.69, 2.781], [3.106, 5.38, 2.781], [-4.671, 2.693, 4.678], [-3.117, 5.382, 4.681], [-1.564, 2.691, 4.685], [-0.008, 5.383, 4.68], [-0.01, 0.003, 4.672], [1.542, 2.692, 4.682], [3.098, 5.382, 4.684], [-6.228, 3.586, 5.272], [3.094, 3.588, 5.272], [-3.121, 3.589, 5.271], [-1.563, 6.284, 5.265], [-1.558, 0.894, 5.275], [-0.01, 3.591, 5.27], [1.544, 6.282, 5.27], [-0.021, 3.59, 7.17], [3.088, 3.59, 7.174], [-1.568, 6.291, 7.159], [1.534, 6.291, 7.17], [-3.134, 3.593, 7.172], [-6.241, 3.585, 7.17], [-1.564, 0.89, 7.178], [3.083, 5.389, 7.752], [-0.024, 5.392, 7.746], [-1.581, 2.688, 7.732], [1.532, 2.684, 7.753], [-3.109, 5.393, 7.749], [-4.696, 2.703, 7.776], [-7.778, 2.686, 7.817], [-0.03, 5.391, 9.636], [3.081, 5.392, 9.65], [-1.59, 2.698, 9.618], [1.526, 2.698, 9.652], [-3.115, 5.394, 9.643], [-4.715, 2.708, 9.685], [-7.784, 2.688, 9.75], [3.1, 3.586, 10.171], [-0.042, 3.598, 10.154], [-3.15, 3.602, 10.186], [1.508, 6.285, 10.223], [-1.579, 0.916, 10.237], [-1.569, 6.261, 10.348], [-6.247, 3.613, 10.366], [2.944, 3.63, 12.068], [-0.05, 3.579, 12.093], [-3.022, 3.587, 12.083], [1.731, 6.157, 12.123], [-1.844, 1.004, 12.133], [-1.415, 5.778, 12.224], [1.387, 1.427, 12.247], [-3.473, 2.196, 14.182], [-3.961, 4.948, 14.226], [3.298, 5.008, 14.244], [1.281, 3.2, 14.319], [-1.422, 4.04, 14.363], [-1.938, 6.847, 14.399], [0.588, 5.807, 14.413], [-0.726, 1.407, 14.403], [-5.988, 3.062, 14.483], [-4.984, 1.922, 16.611], [4.3, 3.744, 16.554], [-0.32, 2.9, 16.58], [-0.896, 5.57, 16.593], [2.237, 1.981, 16.567], [-2.394, 1.092, 16.546], [0.162, 0.188, 16.616], [1.731, 4.662, 16.581], [-2.968, 3.742, 16.542], [-6.047, 3.162, 18.818], [3.273, 4.956, 18.802], [-1.4, 4.053, 18.8], [0.673, 5.842, 18.823], [-3.976, 4.955, 18.794], [-0.879, 1.379, 18.81], [-1.906, 6.756, 18.807], [1.201, 3.159, 18.815], [-3.466, 2.261, 18.8], [4.814, 5.255, 21.037], [0.152, 4.358, 21.041], [-4.503, 3.462, 21.037], [-0.37, 7.036, 21.048], [2.738, 3.45, 21.035], [-1.927, 2.551, 21.04], [2.212, 6.156, 21.036], [-2.444, 5.26, 21.036], [0.661, 1.675, 21.04], [-1.916, 6.745, 23.27], [1.188, 3.162, 23.269], [-3.47, 2.267, 23.267], [-6.059, 3.164, 23.282], [3.258, 4.956, 23.266], [-1.402, 4.058, 23.276], [0.677, 5.854, 23.279], [-3.991, 4.958, 23.276], [-0.879, 1.365, 23.275], [-5.024, 1.967, 25.51], [4.297, 3.754, 25.502], [-0.371, 2.853, 25.5], [-0.87, 5.552, 25.507], [2.222, 1.977, 25.508], [-2.435, 1.087, 25.498], [0.148, 0.175, 25.509], [1.695, 4.663, 25.499], [-2.966, 3.775, 25.507]]}}, {"contact_face": "(0001)", "contact_strains_percent": [-2.6, -2.6], "area_angstrom2": 58.5, "formula": "Al115Mo9N63", "electron_barrier_eV": 2.13, "hole_barrier_eV": 3.47, "interface_energy_J_per_m2": 1.82, "rough_electron_barrier_at_the_opposite_face_eV": 2.4, "k_mesh": [4, 4, 1], "largest_force_eV_per_angstrom": 0.094, "relaxation_settled": true, "thickest_mixed_layer_angstrom": 0.0, "contact_atoms": 61, "contact_atoms_over_3.6_angstrom_from_the_semiconductors": 45, "structure_from_the_learned_potential": {"lattice_angstrom": [[-7.765, -2.69, 0.0], [-1.553, -8.069, 0.0], [1.249, 3.264, 38.395]], "species": ["Mo", "Mo", "Mo", "Al", "Al", "Al", "Al", "Al", "Al", "Al", "Al", "Al", "Al", "Al", "Al", "Al", "Al", "Al", "Al", "Al", "Al", "Al", "Al", "Al", "Al", "N", "N", "N", "N", "N", "N", "N", "Al", "Al", "Al", "Al", "Al", "Al", "Al", "N", "N", "N", "N", "N", "N", "N", "Al", "Al", "Al", "Al", "Al", "Al", "Al", "N", "N", "N", "N", "N", "N", "N", "Al", "Al", "Al", "Al", "Al", "Al", "Al", "N", "N", "N", "N", "N", "N", "N", "Al", "Al", "Al", "Al", "Al", "Al", "Al", "N", "N", "N", "N", "N", "N", "N", "Al", "Al", "Al", "Al", "Al", "Al", "Al", "N", "N", "N", "N", "N", "N", "N", "Al", "Al", "Al", "Al", "Al", "Al", "Al", "N", "N", "N", "N", "N", "N", "N", "Al", "Al", "Al", "Al", "Al", "Al", "Al", "N", "N", "N", "N", "N", "N", "N", "Al", "Al", "Al", "Al", "Al", "Al", "Al", "N", "N", "N", "N", "N", "N", "N", "Al", "Al", "Al", "Al", "Al", "Al", "Al", "Al", "Mo", "Al", "Al", "Al", "Al", "Mo", "Mo", "Al", "Al", "Al", "Al", "Al", "Al", "Al", "Al", "Al", "Al", "Al", "Al", "Al", "Al", "Al", "Al", "Mo", "Mo", "Mo", "Al", "Al", "Al", "Al", "Al", "Al", "Al", "Al", "Al"], "cartesian_positions_angstrom": [[-5.103, -3.641, -15.174], [-8.228, -7.193, -15.166], [-3.539, -8.092, -15.166], [-8.71, -9.877, -15.106], [-5.619, -6.332, -15.111], [-2.54, -2.712, -15.106], [-7.69, -4.511, -15.095], [-3.032, -5.409, -15.08], [-6.136, -8.997, -15.057], [-6.131, -4.806, -12.916], [-0.451, -0.322, -12.912], [-0.95, -3.027, -12.904], [-5.56, -2.184, -12.856], [-6.731, -7.524, -12.844], [-1.41, -5.699, -12.842], [-4.088, -6.665, -12.844], [-3.006, -1.144, -12.844], [-3.588, -3.863, -12.841], [-7.789, -8.063, -10.275], [-4.634, -8.052, -10.272], [-4.648, -2.725, -10.272], [-3.106, -5.381, -10.23], [-1.546, -2.685, -10.235], [-6.221, -5.378, -10.229], [-7.762, -2.696, -10.227], [-3.108, -1.792, -9.69], [-7.755, -9.865, -9.69], [-6.212, -7.179, -9.692], [-1.565, -4.476, -9.646], [-3.091, -7.164, -9.641], [-7.764, -4.483, -9.639], [-4.659, -4.503, -9.641], [-7.76, -9.861, -7.752], [-3.109, -1.792, -7.75], [-6.211, -7.178, -7.752], [-1.556, -4.482, -7.727], [-3.103, -7.17, -7.724], [-4.658, -4.487, -7.725], [-7.765, -4.483, -7.72], [-4.658, -2.689, -7.185], [-7.763, -8.07, -7.186], [-4.66, -8.071, -7.186], [-9.311, -10.756, -7.179], [-1.559, -2.687, -7.178], [-6.212, -5.388, -7.178], [-3.105, -5.38, -7.166], [-7.762, -8.07, -5.264], [-6.211, -5.384, -5.259], [-4.658, -2.689, -5.264], [-4.659, -8.071, -5.264], [-3.105, -5.38, -5.254], [-1.555, -2.689, -5.259], [0.004, 0.002, -5.259], [-1.55, -4.483, -4.691], [-7.765, -4.484, -4.693], [-7.763, -9.862, -4.69], [-6.211, -7.175, -4.69], [-4.66, -4.482, -4.691], [-3.107, -1.794, -4.69], [-3.106, -7.176, -4.691], [-1.553, -4.483, -2.781], [-7.765, -4.483, -2.781], [-7.765, -9.863, -2.781], [-6.212, -7.173, -2.781], [-4.659, -4.483, -2.781], [-3.106, -1.793, -2.781], [-3.106, -7.173, -2.781], [-7.765, -8.069, -2.193], [-6.212, -5.38, -2.193], [-4.659, -2.69, -2.193], [-4.659, -8.069, -2.193], [-3.106, -5.38, -2.193], [-1.553, -2.69, -2.193], [0.0, 0.0, -2.193], [-7.765, -8.069, -0.294], [-6.212, -5.38, -0.294], [-4.659, -2.69, -0.294], [-4.659, -8.069, -0.294], [-3.106, -5.38, -0.294], [-1.553, -2.69, -0.294], [0.0, 0.0, -0.294], [-1.553, -4.483, 0.294], [-7.765, -4.483, 0.294], [-7.765, -9.863, 0.294], [-6.212, -7.173, 0.294], [-4.659, -4.483, 0.294], [-3.106, -1.793, 0.294], [-3.106, -7.173, 0.294], [-1.553, -4.483, 2.193], [-7.765, -4.483, 2.193], [-7.765, -9.863, 2.193], [-6.212, -7.173, 2.193], [-4.659, -4.483, 2.193], [-3.106, -1.793, 2.193], [-3.106, -7.173, 2.193], [-7.765, -8.069, 2.781], [-6.212, -5.38, 2.781], [-4.659, -2.69, 2.781], [-4.659, -8.069, 2.781], [-3.106, -5.38, 2.781], [-1.553, -2.69, 2.781], [0.0, 0.0, 2.781], [-7.764, -8.071, 4.67], [-6.212, -5.38, 4.673], [-4.659, -2.69, 4.671], [-4.658, -8.069, 4.67], [-3.103, -5.379, 4.669], [-1.551, -2.689, 4.672], [0.001, -0.0, 4.666], [-1.55, -4.484, 5.285], [-7.765, -4.478, 5.288], [-7.769, -9.865, 5.284], [-6.214, -7.175, 5.284], [-4.657, -4.485, 5.281], [-3.106, -1.793, 5.28], [-3.102, -7.173, 5.28], [-3.104, -1.792, 7.159], [-4.659, -4.485, 7.16], [-3.1, -7.172, 7.158], [-7.775, -9.866, 7.165], [-1.548, -4.487, 7.166], [-6.215, -7.176, 7.167], [-7.767, -4.473, 7.173], [-4.665, -2.686, 7.775], [-6.214, -5.379, 7.775], [-1.552, -2.693, 7.78], [-4.648, -8.064, 7.778], [-3.103, -5.385, 7.788], [-7.765, -8.084, 7.803], [-1.56, -8.059, 7.832], [-4.655, -2.69, 9.641], [-6.209, -5.378, 9.642], [-1.548, -2.689, 9.649], [-4.65, -8.06, 9.644], [-3.098, -5.38, 9.657], [-7.767, -8.094, 9.681], [-1.57, -8.057, 9.725], [-3.105, -1.777, 10.235], [-4.654, -4.482, 10.244], [-6.206, -7.185, 10.245], [-1.553, -4.495, 10.28], [-7.758, -4.478, 10.277], [-7.759, -9.883, 10.368], [-3.128, -7.155, 10.377], [-3.17, -1.813, 12.118], [-6.262, -7.143, 12.126], [-4.571, -4.428, 12.135], [-7.795, -4.718, 12.16], [-1.452, -4.296, 12.169], [-5.992, -2.232, 12.228], [-3.508, -6.883, 12.251], [-1.736, -2.151, 14.211], [-5.388, -8.427, 14.244], [-7.544, -6.597, 14.261], [-4.939, -5.783, 14.291], [-4.342, -2.994, 14.313], [-8.054, -9.203, 14.398], [-6.879, -3.866, 14.395], [-2.4, -4.903, 14.434], [-2.751, -7.591, 14.517], [-8.997, -10.521, 16.637], [-2.805, -3.329, 16.558], [-5.953, -6.942, 16.542], [-8.53, -7.805, 16.612], [-3.885, -8.728, 16.585], [-5.369, -4.258, 16.561], [-3.351, -6.038, 16.614], [-6.452, -9.628, 16.553], [-7.987, -5.119, 16.55], [-2.819, -7.529, 18.826], [-4.369, -3.043, 18.79], [-7.473, -6.616, 18.811], [-2.305, -4.827, 18.812], [-5.414, -8.42, 18.793], [-6.95, -3.945, 18.81], [-7.993, -9.315, 18.809], [-1.779, -2.144, 18.781], [-4.893, -5.739, 18.791], [-3.861, -4.542, 21.032], [-6.967, -8.123, 21.034], [-0.759, -0.952, 21.038], [-5.92, -2.738, 21.034], [-1.259, -3.632, 21.036], [-4.376, -7.223, 21.036], [-1.778, -6.337, 21.038], [-3.331, -1.861, 21.027], [-6.432, -5.436, 21.042]]}, "structure_relaxed_in_r2scan": {"lattice_angstrom": [[-7.765, -2.69, 0.0], [-1.553, -8.069, 0.0], [1.236, 3.163, 38.434]], "species": ["Mo", "Mo", "Mo", "Al", "Al", "Al", "Al", "Al", "Al", "Al", "Al", "Al", "Al", "Al", "Al", "Al", "Al", "Al", "Al", "Al", "Al", "Al", "Al", "Al", "Al", "N", "N", "N", "N", "N", "N", "N", "Al", "Al", "Al", "Al", "Al", "Al", "Al", "N", "N", "N", "N", "N", "N", "N", "Al", "Al", "Al", "Al", "Al", "Al", "Al", "N", "N", "N", "N", "N", "N", "N", "Al", "Al", "Al", "Al", "Al", "Al", "Al", "N", "N", "N", "N", "N", "N", "N", "Al", "Al", "Al", "Al", "Al", "Al", "Al", "N", "N", "N", "N", "N", "N", "N", "Al", "Al", "Al", "Al", "Al", "Al", "Al", "N", "N", "N", "N", "N", "N", "N", "Al", "Al", "Al", "Al", "Al", "Al", "Al", "N", "N", "N", "N", "N", "N", "N", "Al", "Al", "Al", "Al", "Al", "Al", "Al", "N", "N", "N", "N", "N", "N", "N", "Al", "Al", "Al", "Al", "Al", "Al", "Al", "N", "N", "N", "N", "N", "N", "N", "Al", "Al", "Al", "Al", "Al", "Al", "Al", "Al", "Mo", "Al", "Al", "Al", "Al", "Mo", "Mo", "Al", "Al", "Al", "Al", "Al", "Al", "Al", "Al", "Al", "Al", "Al", "Al", "Al", "Al", "Al", "Al", "Mo", "Mo", "Mo", "Al", "Al", "Al", "Al", "Al", "Al", "Al", "Al", "Al"], "cartesian_positions_angstrom": [[-5.116, -3.616, -15.169], [-8.268, -7.165, -15.176], [-3.565, -8.039, -15.193], [-8.741, -9.845, -15.155], [-5.658, -6.282, -15.157], [-2.555, -2.669, -15.152], [-7.716, -4.481, -15.108], [-3.044, -5.381, -15.125], [-6.16, -8.963, -15.114], [-6.134, -4.734, -12.885], [-0.489, -0.265, -12.891], [-0.948, -3.007, -12.863], [-5.575, -2.121, -12.878], [-6.734, -7.469, -12.88], [-1.42, -5.658, -12.848], [-4.108, -6.612, -12.861], [-3.025, -1.108, -12.899], [-3.599, -3.814, -12.841], [-7.796, -8.065, -10.315], [-4.627, -8.06, -10.311], [-4.649, -2.728, -10.306], [-3.104, -5.382, -10.252], [-1.534, -2.701, -10.26], [-6.224, -5.371, -10.279], [-7.769, -2.705, -10.269], [-3.1, -1.8, -9.694], [-7.76, -9.868, -9.696], [-6.21, -7.181, -9.709], [-1.565, -4.487, -9.636], [-3.095, -7.166, -9.642], [-7.765, -4.486, -9.636], [-4.656, -4.504, -9.641], [-7.762, -9.865, -7.781], [-3.105, -1.798, -7.778], [-6.21, -7.179, -7.787], [-1.555, -4.488, -7.743], [-3.103, -7.173, -7.747], [-4.657, -4.491, -7.748], [-7.763, -4.486, -7.747], [-4.659, -2.69, -7.179], [-7.758, -8.074, -7.179], [-4.661, -8.076, -7.18], [-9.311, -10.759, -7.168], [-1.556, -2.69, -7.166], [-6.211, -5.391, -7.17], [-3.105, -5.384, -7.153], [-7.76, -8.072, -5.276], [-6.211, -5.386, -5.27], [-4.659, -2.69, -5.275], [-4.66, -8.073, -5.276], [-3.105, -5.382, -5.261], [-1.555, -2.69, -5.268], [0.004, -0.0, -5.269], [-1.549, -4.485, -4.681], [-7.764, -4.485, -4.681], [-7.763, -9.863, -4.68], [-6.21, -7.176, -4.679], [-4.66, -4.483, -4.68], [-3.107, -1.795, -4.68], [-3.107, -7.178, -4.68], [-1.553, -4.483, -2.781], [-7.765, -4.483, -2.781], [-7.765, -9.863, -2.781], [-6.212, -7.173, -2.781], [-4.659, -4.483, -2.781], [-3.106, -1.793, -2.781], [-3.106, -7.173, -2.781], [-7.765, -8.069, -2.193], [-6.212, -5.38, -2.193], [-4.659, -2.69, -2.193], [-4.659, -8.069, -2.193], [-3.106, -5.38, -2.193], [-1.553, -2.69, -2.193], [0.0, 0.0, -2.193], [-7.765, -8.069, -0.294], [-6.212, -5.38, -0.294], [-4.659, -2.69, -0.294], [-4.659, -8.069, -0.294], [-3.106, -5.38, -0.294], [-1.553, -2.69, -0.294], [0.0, 0.0, -0.294], [-1.553, -4.483, 0.294], [-7.765, -4.483, 0.294], [-7.765, -9.863, 0.294], [-6.212, -7.173, 0.294], [-4.659, -4.483, 0.294], [-3.106, -1.793, 0.294], [-3.106, -7.173, 0.294], [-1.553, -4.483, 2.193], [-7.765, -4.483, 2.193], [-7.765, -9.863, 2.193], [-6.212, -7.173, 2.193], [-4.659, -4.483, 2.193], [-3.106, -1.793, 2.193], [-3.106, -7.173, 2.193], [-7.765, -8.069, 2.781], [-6.212, -5.38, 2.781], [-4.659, -2.69, 2.781], [-4.659, -8.069, 2.781], [-3.106, -5.38, 2.781], [-1.553, -2.69, 2.781], [0.0, 0.0, 2.781], [-7.762, -8.066, 4.679], [-6.21, -5.374, 4.686], [-4.656, -2.685, 4.682], [-4.656, -8.065, 4.68], [-3.1, -5.373, 4.679], [-1.549, -2.682, 4.683], [0.003, 0.005, 4.673], [-1.546, -4.477, 5.271], [-7.762, -4.469, 5.276], [-7.766, -9.859, 5.271], [-6.21, -7.17, 5.272], [-4.652, -4.478, 5.271], [-3.103, -1.787, 5.272], [-3.098, -7.168, 5.265], [-3.097, -1.779, 7.173], [-4.652, -4.473, 7.171], [-3.089, -7.162, 7.159], [-7.77, -9.856, 7.169], [-1.539, -4.476, 7.171], [-6.207, -7.168, 7.174], [-7.762, -4.46, 7.18], [-4.661, -2.671, 7.747], [-6.212, -5.369, 7.737], [-1.543, -2.682, 7.753], [-4.635, -8.047, 7.75], [-3.093, -5.376, 7.752], [-7.759, -8.074, 7.774], [-1.552, -8.046, 7.815], [-4.649, -2.672, 9.642], [-6.202, -5.37, 9.626], [-1.535, -2.673, 9.652], [-4.635, -8.041, 9.646], [-3.091, -5.368, 9.644], [-7.76, -8.082, 9.681], [-1.553, -8.04, 9.748], [-3.092, -1.756, 10.171], [-4.644, -4.472, 10.157], [-6.202, -7.177, 10.182], [-1.547, -4.479, 10.229], [-7.743, -4.467, 10.237], [-7.744, -9.862, 10.348], [-3.114, -7.133, 10.364], [-3.15, -1.875, 12.066], [-6.179, -7.03, 12.08], [-4.665, -4.456, 12.095], [-7.76, -4.755, 12.135], [-1.521, -4.227, 12.13], [-5.846, -2.155, 12.225], [-3.472, -6.765, 12.248], [-1.76, -2.21, 14.187], [-5.458, -8.484, 14.22], [-7.583, -6.67, 14.239], [-4.995, -5.83, 14.307], [-4.364, -3.063, 14.357], [-8.12, -9.275, 14.391], [-6.916, -3.904, 14.432], [-2.456, -4.97, 14.4], [-2.816, -7.657, 14.496], [-9.044, -10.57, 16.623], [-2.839, -3.391, 16.567], [-5.982, -6.998, 16.545], [-8.577, -7.853, 16.598], [-3.936, -8.802, 16.576], [-5.405, -4.314, 16.573], [-3.394, -6.092, 16.613], [-6.512, -9.666, 16.544], [-8.03, -5.168, 16.556], [-2.868, -7.594, 18.832], [-4.418, -3.099, 18.806], [-7.518, -6.686, 18.816], [-2.349, -4.894, 18.827], [-5.46, -8.486, 18.796], [-6.997, -4.005, 18.821], [-8.046, -9.38, 18.817], [-1.822, -2.206, 18.798], [-4.939, -5.799, 18.811], [-3.891, -4.611, 21.046], [-7.004, -8.19, 21.054], [-0.797, -1.021, 21.054], [-5.974, -2.801, 21.048], [-1.305, -3.694, 21.045], [-4.426, -7.289, 21.049], [-1.818, -6.395, 21.055], [-3.367, -1.917, 21.046], [-6.481, -5.487, 21.045]]}}], "notes_on_the_results": {"notes": ["the search could add or remove atoms at the chemical potentials given, as if from a reservoir, and the interface energy includes what that gained; had the two crystals been their only source, with pure elements left over, the same cells would give 1.97 J/m², or less if those elements reacted in turn"]}, "run_times": ["structure search with the learned potential PET-MAD, 3 runs (187 to 267 atoms): 1,015 to 2,197 s each on 16 vCPUs (AMD EPYC).", "r²SCAN relaxation in our DFT code, 2 runs (187 to 205 atoms): 194 to 210 s each on 16 vCPUs (Intel Xeon).", "r²SCAN single point in our DFT code (205 atoms): 1,349 s on 16 vCPUs (Intel Xeon).", "r²SCAN single point in our DFT code (187 atoms): 166 s on 16 vCPUs (Intel Xeon)."]}